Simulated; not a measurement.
{"formula": "CuMgMn3O8", "space_group": "C2/m", "property": "relaxed structure and formation energy", "method": {"name": "r²SCAN+U (U = 3 eV on Cu and 1.7 eV on Mn)", "program": "dft", "known_error": "On oxides, oxysalts and halides of mono- and divalent Cu in our tests, each left out of the fit of its elements' energies, it missed measured formation enthalpies by 0.02 eV per atom on average. Its competing phases and elements may have used any of our builds. Put on one zero, their energies agreed within 0.13 meV per atom in nine of ten, but about one magnetic run in fifty ended in another state."}, "notes": ["A learned potential took the relaxation's first steps, and DFT finished it. No distortion of lower symmetry was looked for, except any that an order of spins or orbitals brings, so the crystal may be unstable against one.", "The hull is built from a list of measured and predicted phases of these elements, in the same method. Most of those were relaxed by a learned potential and then loosely by DFT, which in a few left the potential's cell as it was.", "The energies of the metals with a U, and of O₂, F₂ and Cl₂, each have a shift that is fitted to measured formation enthalpies.", "A label such as Mn1 counts that element's sites, in the structure's order.", "The formation energy is relative to Cu's fitted energy, hcp Mg, Mn's fitted energy and O₂'s fitted energy.", "In our tests on ten oxides and oxychlorides of divalent Cu, the gap in r²SCAN with a U missed measured ones by 0.4 eV on average, and was from 1.0 too narrow to 0.4 too wide.", "r²SCAN+U can choose the wrong magnetic order, or give one to a crystal that really has none.", "Where Cu is beyond divalent, the gap and the moments can be false: r²SCAN with a U gave both to LaCuO₃, whose films are paramagnetic metals (Wang et al., arXiv:2504.07369, 2025)."], "caution": "Some of these results are doubtful; see the notes after them.", "values": {"formation_energy_eV_per_atom": -1.782, "energy_above_hull_meV_per_atom": 113, "band_gap_eV": 0.66, "gap_is_direct": false, "least_direct_gap_eV": 1.01, "density_g_per_cm3": 4.49, "volume_Å3_per_atom": 10.83, "magnetic_order": "ferrimagnetic", "kind_of_order_is_decided_in_this_method": true, "net_moment_μB_per_formula_unit": 8.0, "dimensions_of_bonding": 3, "is_polar": false, "nearest_neighbours_Å": {"Mn–O": 1.9, "Cu–O": 1.97, "Mg–O": 2.05}, "neighbours": {"Cu": "6 O (4 at 1.97 and 2 at 2.02 Å) [CuO₆ octahedron, angles 80 to 100°]", "Mg": "6 O (2 at 2.05 and 4 at 2.11 Å) [MgO₆ octahedron, angles 81 to 99°]", "Mn1": "6 O (4 at 1.95 and 2 at 2.31 Å) [MnO₆ octahedron, uneven bonds, angles 78 to 102°]", "Mn2": "6 O (4 at 1.90 and 2 at 1.92 Å) [MnO₆ octahedron, angles 82 to 98°]", "O1": "2 Mn at 1.90 Å and 1 Cu at 2.02 Å", "O2": "3 Mn (2 at 1.90 and 1 at 2.31 Å) and 1 Mg at 2.05 Å", "O3": "2 Mn at 1.92 and 1.95 Å, 1 Cu at 1.97 Å and 1 Mg at 2.11 Å"}, "shortest_distances_of_other_pairs_Å": {"Cu–Mn": 2.84, "Cu–Mg": 2.86, "Mn–Mn": 2.86, "Mg–Mn": 2.93}, "lowest_mixture_of_other_formulas": [{"formula": "Mg2Mn3O8", "space_group": "R-3m", "share_of_atoms": 0.5, "formation_energy_eV_per_atom": -2.27, "structure_is_by_analogy": true}, {"formula": "MnO2", "space_group": "P4_2/mnm", "share_of_atoms": 0.346, "formation_energy_eV_per_atom": -1.836, "structure_is_from": "the Materials Project"}, {"formula": "CuO", "space_group": "C2/c", "share_of_atoms": 0.154, "formation_energy_eV_per_atom": -0.813, "structure_is_from": "the Materials Project"}], "energy_above_that_mixture_meV_per_atom": 113}, "structure": {"cell": {"a": 10.254, "b": 5.716, "c": 5.674, "beta": 122.14}, "sites": [["Cu", "2a", 0, 0, 0], ["Mg", "2b", 0, 0.5, 0], ["Mn", "2c", 0, 0, 0.5], ["Mn", "4e", 0.25, 0.25, 0], ["O", "4i", 0.2322, 0, 0.2027], ["O", "4i", 0.2648, 0, 0.7956], ["O", "8j", 0.0298, 0.2321, 0.7756]], "relaxed_in": "r²SCAN+U (U = 3 eV on Cu and 1.7 eV on Mn)", "before_relaxation": {"source": "a calculated one from the Materials Project", "space_group": "C2/m", "cell": {"a": 10.424, "b": 5.827, "c": 5.787, "beta": 122.57}, "sites": [["Cu", "2a", 0, 0, 0], ["Mg", "2b", 0, 0.5, 0], ["Mn", "2c", 0, 0, 0.5], ["Mn", "4e", 0.25, 0.25, 0], ["O", "4i", 0.2329, 0, 0.2026], ["O", "4i", 0.2644, 0, 0.7957], ["O", "8j", 0.0286, 0.2319, 0.7751]]}}, "notes_on_the_results": {"notes": ["Through its 6 O, Cu shares edges with 2 Mg and 6 Mn. Through its 6 O, Mg shares edges with 2 Cu and 4 Mn, and corners with 6 Mn. Through its 6 O, Mn1 shares edges with 2 Cu and 4 Mn, and corners with 6 Mg. Through its 6 O, Mn2 shares edges with 2 Cu, 2 Mg and 4 Mn.", "Another structure of this formula, one from the Materials Project in space group C2/m too but with its atoms arranged differently, lies 56 meV per atom below the crystal. That structure has a formation energy of −1.838 eV per atom and 11.0 Å³ per atom, and is listed with 13 atoms in its primitive cell. On its own mesh of k-points, that structure's gap is 1.3 eV in r²SCAN+U (a full calculation may find another magnetic order, and a gap that differs by about 1 eV).", "Occupations of the d shells' natural orbitals, out of 1 for each spin, with U = 3 eV on Cu and 1.7 eV on Mn: Cu, majority 1.00 × 3, 0.99 × 2 and minority 1.00 × 2, 0.99, 0.61, 0.54; Mn1, majority 0.99 × 3, 0.98, 0.47 and minority 0.23, 0.13, 0.09, 0.05 × 2; Mn2, majority 0.99 × 3, 0.52, 0.50 and minority 0.34, 0.31, 0.13, 0.11, 0.10.", "The electrons with a U may settle in several states, and this is the lowest that a search found in this cell.", "The band gap is indirect, from Γ to the zone-boundary point k = (1, 0, 0). Both edges of the gap belong to the majority spin. The least direct gap within one spin lies at the zone-boundary point k = (1, 0, −0.5). Here k is in the reciprocal axes of the conventional cell."]}, "run_times": {"relaxation_and_ground_state": ["The learned potential PET-OMat, first guess at the structure, which DFT may not use (13 atoms): 8 s on 4 vCPUs (AMD EPYC).", "r²SCAN+U single point, 10 runs (13 atoms, spin-polarised): from 14 s (48 k-points, light settings) to 27 s (120 k-points, light settings) on 4 vCPUs (Intel Xeon), summing to 3.2 min.", "r²SCAN+U single point, 14 runs (spin-polarised): from 6 s (26 atoms, 48 k-points, light settings) to 29 s (26 atoms, 60 k-points, light settings) on 16 vCPUs, summing to 4.3 min.", "r²SCAN+U search for the lowest filling of the orbitals, 2 runs (13 atoms, 16 k-points, spin-polarised, light settings): 15 to 43 s each on 4 vCPUs (Intel Xeon).", "r²SCAN+U relaxation, 2 runs (13 atoms, 5×5×5 k-mesh, spin-polarised): 17 s (6 steps) and 19 s (5 steps) on 16 vCPUs (Intel Xeon).", "r²SCAN+U single point with band energies, 2 runs (13 atoms, 300 k-points, spin-polarised): 16 s (bands at 15 k-points) and 28 s (bands at 243 k-points) on 16 vCPUs (Intel Xeon).", "Together these used 1.8 vCPU-hours."]}}